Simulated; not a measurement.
{"formula": "NaEu(CO3)2", "space_group": "Pmc2_1", "property": "magnetic ground state among collinear orders", "method": {"name": "r²SCAN", "program": "dft", "known_error": "On compounds whose moments are Eu's in our tests, it told rightly whether a magnet has a net moment or is an antiferromagnet in 40 of 65, gave a net moment to 25 of the 51 antiferromagnets, and gave moments to all 6 that have no magnetic order. Its competing phases and elements may have used any of our builds. Put on one zero, their energies agreed within 0.13 meV per atom in nine of ten, but about one magnetic run in fifty ended in another state."}, "notes": ["The moments are spins alone, and a site's is that within a sphere whose radius is about 0.4 of its atom's shortest bond.", "A label such as O2 counts that element's sites, in the structure's order.", "r²SCAN puts Eu's filled 4f levels too high, which narrows the gap of a compound of divalent Eu or closes it, and its volume can be 5% too small. It also binds trivalent Eu too weakly, by about 0.6 eV for each Eu atom beyond its usual error, in our test against measurement.", "Beside the open 4f shell of trivalent Ce, Eu or Yb, the gap in r²SCAN usually opens at the 4f levels, and was 4 to 8 times too narrow in our tests on five oxides."], "caution": "Some of these results are doubtful; see the notes after them.", "structure": {"cell": {"a": 5.11, "b": 6.359, "c": 6.996}, "sites": [["Na", "2a", 0, 0.0288, 0], ["Eu", "2b", 0.5, 0.3643, 0.3057], ["C", "2a", 0, 0.4729, 0.9724], ["C", "2b", 0.5, 0.082, 0.7166], ["O", "2a", 0, 0.3466, 0.3923], ["O", "2b", 0.5, 0.2658, 0.6412], ["O", "4c", 0.2207, 0.3823, 0.0064], ["O", "4c", 0.2876, 0.0164, 0.2531]], "relaxed_in": "r²SCAN", "starting_structure": "a guess, made by putting other elements into another crystal's structure, and relaxing or resizing it with learned potentials"}, "values": {"magnetic_order": "ferromagnetic", "kind_of_order_is_decided_in_this_method": true, "net_moment_μB_per_formula_unit": 6.0, "magnetisation_T": 0.62, "site_moments_μB": {"Eu": 6.11, "O2": -0.03, "O4": -0.04}, "list_of_orders": [{"order": "parallel spins", "energy_meV_per_magnetic_atom": 0}, {"order": "spins opposed in half of the Eu–Eu pairs at 3.90 Å, none at 5.11 Å and none at 6.36 Å", "energy_meV_per_magnetic_atom": 1.8}, {"order": "spins opposed in all of the Eu–Eu pairs at 3.90 Å, none at 5.11 Å and all at 6.36 Å", "energy_meV_per_magnetic_atom": 2.1}, {"order": "spins opposed in none of the Eu–Eu pairs at 3.90 Å, all at 5.11 Å and none at 6.36 Å", "energy_meV_per_magnetic_atom": 2.3}]}, "ground_state": {"method": "r²SCAN", "program": "dft", "energy_above_hull_meV_per_atom": 0}, "notes_on_the_results": {"notes": ["By their coarse meshes of k-points, the list's energies can be several meV off.", "Its Eu has a moment of about 6 μB, which marks it as trivalent, or nearly so. The real trivalent ion has no moment in its ground state, since its orbital moment, which is left out here, cancels its spin. r²SCAN also puts its one empty majority-spin 4f level at or just above the Fermi level, which closes any real gap or makes it far too narrow.", "The pairs that O bridges at over 140° are Eu–O–Eu at 5.11 Å (153°).", "This is the lowest state found from 13 collinear starts. The list's distances and energies, per Eu, are from rougher runs with fewer k-points, on the structure relaxed from parallel spins. With the full k-points, and relaxed only where that promised a gain, the best other state lies 1.8 meV per Eu higher. The list leaves out further states, from +2.5 up."]}}